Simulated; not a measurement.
{"defect": "interstitial Hf", "place": "5.8 Å into the amorphous SiO₂ from interface 2, monoclinic HfO₂(001) over amorphous SiO₂", "stack": "monoclinic HfO₂(001) on amorphous SiO₂", "series": ["interstitial Hf in a stack of monoclinic HfO₂(001) on amorphous SiO₂, by its depth at interface 2, monoclinic HfO₂(001) over amorphous SiO₂"], "model": "The clean cell has 267 atoms and is 11.5 × 11.6 Å in the plane. It repeats 13 Å of monoclinic HfO₂ and 14 Å of amorphous SiO₂, with no vacuum. The periodic stack has 13 Å of monoclinic HfO₂(001), at its own lattice, and 14 Å of amorphous SiO₂, with two abrupt interfaces and no hydrogen. The glass was melted and quenched between the crystal's faces, with springs to keep the crystal whole, on the learned potential NEP89, and then annealed on the learned potential PET-MAD, while a restraint kept the layers from polarising along the normal. This one was chosen from 8 that r²SCAN relaxed, by their energies, gaps, built-in fields and odd coordinations. r²SCAN aged it by keeping whichever of 377 local disturbances lowered it, and relaxed its atoms and its period. It is one model of many possible local structures.", "method": "Plane-wave PAW DFT in our DFT code, with waves that fade out about a cutoff of 510 eV and end at 561, the one k-point (¼, ¼, ¼) and 0.01 eV of Gaussian smearing. The meta-GGA r²SCAN and the screened hybrid HSE06 each relaxed all the atoms, at a fixed lattice. The learned potential PET-MAD, which knows no charge, relaxed 68 starts near this site and proposed 24 forms. Rough neutral single points, and then the relaxed states' orbitals, suggested which charges could be stable with the Fermi level between about -0.6 and 6.9 eV on HSE06's scale below. No charge past ±4 was tried, nor past ±2 in a cell that differs from the clean one only by an O atom or an added H. r²SCAN relaxed the likeliest forms, and some that were built by rule, with the charge +4, +3, +2, +1, 0, −1, −2, −3 or −4. In each charge that it held, it also relaxed any new form among the lowest two that another learned potential found from those forms and 32 or more distortions. That search had two rounds, whose starts and forms are counted together, repeats included. The second had more and other distortions, and handed up to twice as many forms to r²SCAN. HSE06 relaxed the lowest of them and further starts, with the charge +4, +3, +2, +1, 0, −1 or −2. Each charge's lowest state was then solved again, in every functional, with a free spin and a search for lower electronic states. A charge counts only if it stays at the defect. Its periodic images are removed by this study's own solution of Komsa and Pasquarello's model, with a Gaussian charge and a fitted dipole between layers of calculated permittivity, lined up at the far atoms. As a check, HSE06 relaxed each state again in a cell of twice the area, without that search. A layer's band edges are calculated apart, in the same functional on a k-mesh, and lined up by the potential at its inner atoms. They are the bulk material's, and lack a thin layer's confinement, though a monolayer's are those of the lone sheet. A crystal's have r²SCAN's shift from spin–orbit coupling, which nothing else has, and a glass's lie in the tails of its bands. No energy has vibrations or temperature.", "known_errors": "Against 10 measured levels of dangling bonds at Si and SiC under SiO₂, HSE06 was 0.58 eV off on average (28% of the gap). That failed our check, as it did no better between like cases than predicting no change. On Si its +1/0 levels were on average 0.31 eV too low (28%), and its 0/−1 levels 0.13 eV too high (12%). On SiC those of a C adatom over a second-layer C, which may not be the measured centre, were 2.01 eV too high (62%). Against 46 measured levels of main-group defects in bulk crystals, placed in the middle of such stacks' channels, HSE06 gave a value for 43, and was 0.13 eV off on average (7% of the gap). That missed our marks, but beat predicting no change between like cases. Against 24 measured levels of transition metals placed likewise, HSE06 was 0.18 eV off on average (13% of the gap). That passed our check. Against 9 measured levels in insulators, which are less surely assigned, HSE06 gave a value for 7, and was 0.54 eV off on average (8% of the insulator's calculated gap), mostly too low. That missed our marks, but beat predicting no change between like cases. Against 36 measured valence offsets at insulators, HSE06 was 0.73 eV off on average (36% of their size), mostly too low. That missed our marks, but beat predicting no change between like cases. HSE06's isotropic hyperfine couplings were a median of 22% from 9 measured ones. That missed our marks, but beat predicting no change between like cases. This stack's HSE06 barrier for holes from monoclinic HfO₂ into amorphous SiO₂, as a mean over its interfaces, is 0.44 eV (43%) under the median of 2 laboratories' measurements. A 4×4 k-mesh moved r²SCAN's formation energies of seven defects by up to 0.03 eV (about 1%) in a stack on Si that is 12 Å wide, and a Si vacancy's by 0.18 eV (about 5%) in one of 11 Å. The search for forms had one round unless the method says two, and it can miss a lower one, above all in a glass. After one round, a harder search put some charge over 0.1 eV lower in r²SCAN in 18 of 70 random defects, by 0.55 eV on average (19% of those formation energies) and up to 1.3. After two, a third round did so in 8 of 50 others, by 0.47 eV on average (23% of those formation energies) and up to 1.0. A state with fewer than two unpaired electrons had our DFT code's light search for lower electronic states, and its standard one lowered none of 180 such states. In 139 defects, VASP's r²SCAN levels on the same structures differed by 0.02 eV on average (0.8% of the first layer's HSE06 gap).", "notes": ["In HSE06 these atoms have left their sites in the clean stack, by up to 3.1 Å: in charge 0, −1 and −2, Si158 and O220. The energies and levels of such a charge include that rearrangement.", "In charge +2 and +1 the atoms ended in different forms in HSE06 and r²SCAN, so part of their difference is one of structure.", "In HSE06's charge 0, −1 and −2 the added atom has pushed one of the stack's own over 2 Å away. The place given is the added atom's, and the trap may lie several Å from it.", "In HSE06 a small part of charge −2 lies in the stack's own bands.", "A cell of twice the area moves HSE06's energy of charge +4 by -2.15 eV, +2 by +0.25 eV, +1 by +0.18 eV and −2 by +0.33 eV, so the values aren't converged to better than that.", "In a cell of twice the area, charge +4 relaxed to other bonds, which is part of its change there.", "In HSE06 charge −2 has a partly filled orbital.", "The defect may have further levels in its own layer's wider gap, since a charge whose orbital lies in the bands of monoclinic HfO₂ can't be kept on it here.", "In charge +4 it lies 5.5 Å into the amorphous SiO₂ from interface 1, monoclinic HfO₂(001) under amorphous SiO₂.", "In charge +3 it lies 5.5 Å into the amorphous SiO₂ from interface 1, monoclinic HfO₂(001) under amorphous SiO₂.", "In charge +2 it lies 5.4 Å into the amorphous SiO₂ from interface 1, monoclinic HfO₂(001) under amorphous SiO₂.", "In charge +1 it lies 5.4 Å into the amorphous SiO₂ from interface 1, monoclinic HfO₂(001) under amorphous SiO₂.", "At a level outside the gap of monoclinic HfO₂, one of the two charges would in time give its carrier to those bands. It stays at the defect here, since this thin cell's gap is wider or its own atoms hold it."], "conventions": "Edges, levels and orbitals count from each functional's own valence edge of monoclinic HfO₂, where that layer comes nearest to the defect. A formation energy has the Fermi level there, and exchanges atoms with hcp Hf. A solid element has its r²SCAN structure, a dense k-mesh, and no spin unless it's Cr, Mn, Fe, Co or Ni. A hybrid's energy for a metal is a doubtful zero, as the program often warned there of an unstable state, and its search lowered Co and Ni by 0.1 to 0.3 eV an atom. Atoms keep their numbers in the clean stack. The near atoms' places count from the defect's centre, with z across the layers. Each is at its periodic image nearest that, so a bond may cross the cell's edge. An IAO charge is an atom's charge in our DFT code's intrinsic atomic orbitals. A distortion includes any shift of whole layers against each other, which so small a cell can exaggerate.", "band_edges_eV": {"HSE06": {"monoclinic HfO₂": {"valence": 0.0, "conduction": 5.68}, "amorphous SiO₂": {"valence": -0.6, "conduction": 6.87}}, "HISS": {"monoclinic HfO₂": {"valence": 0.0, "conduction": 6.51}, "amorphous SiO₂": {"valence": -0.67, "conduction": 7.88}}, "TASK": {"monoclinic HfO₂": {"valence": 0.0, "conduction": 5.51}, "amorphous SiO₂": {"valence": -0.53, "conduction": 7.97}}, "r²SCAN": {"monoclinic HfO₂": {"valence": 0.0, "conduction": 4.58}, "amorphous SiO₂": {"valence": -0.5, "conduction": 5.86}}, "G₀W₀ from HSE06, in the bulk crystal, on HSE06's scale, with no like correction to the defect's levels": {"known_error": "G₀W₀'s edges aren't shown to be better than the hybrids'. It has no vertex terms or vibrations, its gap of Si is 1.41 eV, or 26% over the 1.12 measured at room temperature, and a start from r²SCAN made seven crystals' gaps 6 to 15% narrower.", "monoclinic HfO₂": {"valence": -0.84, "conduction": 5.76}}}, "lowest held charges as the Fermi level rises through the gap of monoclinic HfO₂": {"HSE06": ["+4", "+3", "+2", "0", "−1"], "HISS": ["+4", "+3", "+2", "+1", "0", "−1"], "TASK": ["+4", "+3", "+2", "+1", "0", "−1"], "r²SCAN": ["+4", "+3", "+2", "0"]}, "charge_transition_levels": [{"charges": "+4/+3", "eV": {"HSE06": 1.47, "HISS": 1.8, "TASK": 0.98, "r²SCAN": 0.79}, "against monoclinic HfO₂": {"in the gap": ["HSE06", "HISS", "TASK", "r²SCAN"]}, "in_HSE06": {"both_charges_can_be_the_lowest": true, "mass_weighted_distortion_angstrom_root_u": 8.3, "note": "The two charges differ in their bonds, so the distortion and any relaxation energy include that rebonding, which may have a barrier.", "from the edges of monoclinic HfO₂, eV": {"over_valence": 1.47, "under_conduction": 4.22}, "from the edges of amorphous SiO₂, eV": {"over_valence": 2.07, "under_conduction": 5.4}, "at the fixed atoms of charge +4": {"vertical_level_eV": 2.53, "relaxation_energy_eV": 1.06}, "eV in a cell of twice the area": 3.73}}, {"charges": "+3/+2", "eV": {"HSE06": 1.82, "HISS": 2.58, "TASK": 1.3, "r²SCAN": 1.1}, "against monoclinic HfO₂": {"in the gap": ["HSE06", "HISS", "TASK", "r²SCAN"]}, "in_HSE06": {"both_charges_can_be_the_lowest": true, "mass_weighted_distortion_angstrom_root_u": 12.9, "note": "The two charges differ in their bonds, so the distortion and any relaxation energy include that rebonding, which may have a barrier.", "from the edges of monoclinic HfO₂, eV": {"over_valence": 1.82, "under_conduction": 3.87}, "from the edges of amorphous SiO₂, eV": {"over_valence": 2.42, "under_conduction": 5.05}, "at the fixed atoms of charge +3": {"vertical_level_eV": 3.63, "relaxation_energy_eV": 1.81}, "eV in a cell of twice the area": 1.96}}, {"charges": "+2/+1", "eV": {"HSE06": 3.85, "HISS": 4.39, "TASK": 3.34, "r²SCAN": 3.19}, "against monoclinic HfO₂": {"in the gap": ["HSE06", "HISS", "TASK", "r²SCAN"]}, "in_HSE06": {"both_charges_can_be_the_lowest": false, "from the edges of monoclinic HfO₂, eV": {"over_valence": 3.85, "under_conduction": 1.83}, "from the edges of amorphous SiO₂, eV": {"over_valence": 4.45, "under_conduction": 3.02}, "at the fixed atoms of charge +2": {"vertical_level_eV": 4.78, "relaxation_energy_eV": 0.93}, "at the fixed atoms of charge +1": {"vertical_level_eV": 2.67, "relaxation_energy_eV": 1.18}, "eV in a cell of twice the area": 3.77}}, {"charges": "+2/0", "eV": {"HSE06": 3.84, "HISS": 4.59, "TASK": 3.45, "r²SCAN": 3.12}, "against monoclinic HfO₂": {"in the gap": ["HSE06", "HISS", "TASK", "r²SCAN"]}, "in_HSE06": {"both_charges_can_be_the_lowest": true, "mass_weighted_distortion_angstrom_root_u": 54.7, "note": "The two charges differ in their bonds, so the distortion and any relaxation energy include that rebonding, which may have a barrier.", "from the edges of monoclinic HfO₂, eV": {"over_valence": 3.84, "under_conduction": 1.85}, "from the edges of amorphous SiO₂, eV": {"over_valence": 4.44, "under_conduction": 3.03}, "eV in a cell of twice the area": 3.7}}, {"charges": "+1/0", "eV": {"HSE06": 3.82, "HISS": 4.8, "TASK": 3.56, "r²SCAN": 3.04}, "against monoclinic HfO₂": {"in the gap": ["HSE06", "HISS", "TASK", "r²SCAN"]}, "in_HSE06": {"both_charges_can_be_the_lowest": false, "mass_weighted_distortion_angstrom_root_u": 56.1, "note": "The two charges differ in their bonds, so the distortion and any relaxation energy include that rebonding, which may have a barrier.", "from the edges of monoclinic HfO₂, eV": {"over_valence": 3.82, "under_conduction": 1.86}, "from the edges of amorphous SiO₂, eV": {"over_valence": 4.43, "under_conduction": 3.05}, "at the fixed atoms of charge 0": {"vertical_level_eV": 0.93, "relaxation_energy_eV": 2.89}, "eV in a cell of twice the area": 3.63}}, {"charges": "0/−1", "eV": {"HSE06": 5.6, "HISS": 6.28, "TASK": 5.49, "r²SCAN": 4.66}, "against monoclinic HfO₂": {"in the gap": ["HSE06", "HISS", "TASK"], "over the conduction edge": ["r²SCAN"]}, "in_HSE06": {"both_charges_can_be_the_lowest": true, "mass_weighted_distortion_angstrom_root_u": 13.7, "note": "The two charges differ in their bonds, so the distortion and any relaxation energy include that rebonding, which may have a barrier.", "from the edges of monoclinic HfO₂, eV": {"over_valence": 5.6, "under_conduction": 0.08}, "from the edges of amorphous SiO₂, eV": {"over_valence": 6.21, "under_conduction": 1.27}, "at the fixed atoms of charge −1": {"vertical_level_eV": 4.09, "relaxation_energy_eV": 1.52}, "eV in a cell of twice the area": 5.68}}, {"charges": "−1/−2", "eV": {"HSE06": 6.32, "HISS": 7.19, "TASK": 5.88}, "against monoclinic HfO₂": {"over the conduction edge": ["HSE06", "HISS", "TASK"]}, "in_HSE06": {"both_charges_can_be_the_lowest": true, "mass_weighted_distortion_angstrom_root_u": 4.0, "note": "The two charges differ in their bonds, so the distortion and any relaxation energy include that rebonding, which may have a barrier.", "from the edges of monoclinic HfO₂, eV": {"over_valence": 6.32, "under_conduction": -0.64}, "from the edges of amorphous SiO₂, eV": {"over_valence": 6.93, "under_conduction": 0.55}, "at the fixed atoms of charge −2": {"vertical_level_eV": 5.62}, "eV in a cell of twice the area": 6.6}}], "U = E(q+1) + E(q−1) − 2E(q), in eV, by q": {"+3": {"HSE06": 0.35, "HISS": 0.77, "TASK": 0.32, "r²SCAN": 0.31}, "+2": {"HSE06": 2.03, "HISS": 1.81, "TASK": 2.05, "r²SCAN": 2.09}, "+1": {"HSE06": -0.02, "HISS": 0.41, "TASK": 0.21, "r²SCAN": -0.15}, "0": {"HSE06": 1.78, "HISS": 1.48, "TASK": 1.93, "r²SCAN": 1.62}, "−1": {"HSE06": 0.72, "HISS": 0.91, "TASK": 0.39}}, "charge_states": [{"charge": "+4", "formation_energy_eV": {"HSE06": -8.32, "HISS": -10.7}, "in_HSE06": {"net_spin_moment_mu_B": 0, "atoms": [{"atom": "Hf268", "bonds_angstrom": {"O215": 1.969, "O136": 2.061, "O247": 2.166, "O221": 2.17, "O254": 2.318, "O259": 2.612}, "iao_charge": 1.89}], "new_bonds_angstrom": {"O136–Hf268": 2.06, "O146–Si178": 1.83, "Si161–O249": 1.77, "O215–Hf268": 1.97, "O221–Hf268": 2.17, "O247–Hf268": 2.17, "O254–Hf268": 2.32, "O259–Hf268": 2.61}, "largest_move_of_a_host_atom_angstrom": {"within 5 Å": 0.71, "beyond": 0.51}, "localised_orbitals": [{"eV": 1.63, "spin": "both", "filling": 0.0, "share_on_the_near_atoms": 0.96, "largest_shares": {"Hf268": 0.68}}, {"eV": 2.25, "spin": "both", "filling": 0.0, "share_on_the_near_atoms": 0.96, "largest_shares": {"Hf268": 0.64}}, {"eV": 2.56, "spin": "both", "filling": 0.0, "share_on_the_near_atoms": 0.93, "largest_shares": {"Hf268": 0.63}}], "included_correction_for_periodic_images_eV": 2.05, "near_atoms_angstrom": {"Si158": [0.16, 0.38, -0.36], "O220": [0.09, -0.16, 1.11], "O228": [-1.23, 0.92, -0.92], "O254": [0.94, -0.61, -1.48], "O247": [1.46, 1.51, -0.55], "Si177": [0.11, 0.67, 2.57], "Si175": [0.47, -2.16, -2.06], "O195": [1.07, 1.94, 2.06], "O250": [-0.16, -3.06, -0.92], "Si174": [1.59, 2.73, 0.79], "Si170": [-2.13, 2.03, -1.77], "O200": [-1.35, 1.15, 2.95], "Hf268": [2.55, 0.85, -2.31], "O196": [-0.55, -1.88, -3.24], "O144": [0.7, -0.2, 3.76], "O190": [0.59, 3.87, 0.26], "O213": [-1.53, 3.46, -1.31], "O215": [1.57, 0.65, -4.0], "O221": [3.7, -0.91, -2.86], "O136": [2.45, 2.7, -3.21], "O259": [5.11, 1.22, -2.65]}}, "change of HSE06's formation energy in a cell of twice the area, eV": -2.15, "higher_forms_without_the_electronic_search": {"r²SCAN": [{"eV_higher": 3.17, "net_spin_moment_mu_B": 0, "new_bonds_angstrom": {"Si161–O249": 1.85, "O201–Hf268": 2.55, "O221–Hf268": 2.18, "O222–Hf268": 2.14, "O246–Hf268": 2.21, "O247–Hf268": 2.16, "O254–Hf268": 2.11}}]}}, {"charge": "+3", "formation_energy_eV": {"HSE06": -6.85, "HISS": -8.9, "r²SCAN": -4.82}, "in_HSE06": {"net_spin_moment_mu_B": 1, "atoms": [{"atom": "Hf268", "bonds_angstrom": {"O215": 2.061, "O247": 2.159, "O221": 2.231, "O136": 2.231, "O254": 2.286}, "iao_charge": 1.51}], "new_bonds_angstrom": {"O136–Hf268": 2.23, "Si161–O249": 1.79, "O215–Hf268": 2.06, "O221–Hf268": 2.23, "O247–Hf268": 2.16, "O254–Hf268": 2.29}, "largest_move_of_a_host_atom_angstrom": {"within 5 Å": 0.66, "beyond": 0.57}, "hirshfeld_spins": {"Hf268": 0.78}, "hyperfine_couplings_MHz": [{"atom": "Hf268", "isotope": "Hf-177", "isotropic": 626.2, "principal_values": [612.8, 627.2, 638.7]}, {"atom": "O254", "isotope": "O-17", "isotropic": -12.1, "principal_values": [-18.8, -9.0, -8.6]}, {"atom": "O259", "isotope": "O-17", "isotropic": -12.8, "principal_values": [-17.6, -10.4, -10.4]}, {"atom": "O221", "isotope": "O-17", "isotropic": -12.2, "principal_values": [-14.9, -11.2, -10.4]}], "localised_orbitals": [{"eV": 0.61, "spin": "up", "filling": 1.0, "share_on_the_near_atoms": 0.95, "largest_shares": {"Hf268": 0.7}}, {"eV": 2.75, "spin": "up", "filling": 0.0, "share_on_the_near_atoms": 0.97, "largest_shares": {"Hf268": 0.69}}, {"eV": 3.13, "spin": "down", "filling": 0.0, "share_on_the_near_atoms": 0.96, "largest_shares": {"Hf268": 0.67}}, {"eV": 3.52, "spin": "up", "filling": 0.0, "share_on_the_near_atoms": 0.96, "largest_shares": {"Hf268": 0.66}}], "included_correction_for_periodic_images_eV": 1.24, "near_atoms_angstrom": {"Si158": [0.07, 0.3, -0.26], "O220": [0.01, -0.2, 1.23], "O254": [0.86, -0.75, -1.31], "O228": [-1.31, 0.8, -0.85], "O247": [1.32, 1.46, -0.46], "Si177": [0.11, 0.67, 2.64], "Si175": [0.44, -2.24, -2.01], "O195": [1.11, 1.91, 2.13], "Si174": [1.63, 2.65, 0.82], "Hf268": [2.28, 0.77, -2.26], "Si170": [-2.04, 1.99, -1.74], "O250": [-0.08, -3.28, -0.92], "O200": [-1.33, 1.19, 3.04], "O196": [-0.67, -1.95, -3.09], "O213": [-1.33, 3.35, -1.27], "O144": [0.7, -0.22, 3.81], "O190": [0.69, 3.87, 0.35], "O215": [1.82, 0.79, -4.27], "O221": [3.7, -0.83, -2.91], "O136": [2.4, 2.82, -3.13]}}, "change of HSE06's formation energy in a cell of twice the area, eV": 0.11, "higher_forms_without_the_electronic_search": {"r²SCAN": [{"eV_higher": 0.81, "net_spin_moment_mu_B": 1, "new_bonds_angstrom": {"Si161–O249": 1.84, "O215–Hf268": 2.03, "O221–Hf268": 2.17, "O246–Hf268": 2.28, "O247–Hf268": 1.87, "O254–Hf268": 2.11}, "broken_bonds_angstrom": {"Si158–O247": 3.48}}, {"eV_higher": 1.34, "net_spin_moment_mu_B": 1, "new_bonds_angstrom": {"O132–Hf268": 2.03, "O220–Hf268": 2.15, "O222–Hf268": 2.2, "O254–Hf268": 2.22}}, {"eV_higher": 2.17, "net_spin_moment_mu_B": 1, "new_bonds_angstrom": {"Si161–O249": 1.86, "O201–Hf268": 2.19, "O222–Hf268": 2.39, "O247–Hf268": 2.23, "O263–Hf268": 2.26, "O264–Hf268": 2.25}}, {"eV_higher": 2.32, "net_spin_moment_mu_B": 1, "new_bonds_angstrom": {"O201–Hf268": 2.19, "O222–Hf268": 2.43, "O247–Hf268": 2.23, "O263–Hf268": 2.26, "O264–Hf268": 2.25}}]}}, {"charge": "+2", "formation_energy_eV": {"HSE06": -5.04, "HISS": -6.32, "r²SCAN": -3.72}, "in_HSE06": {"net_spin_moment_mu_B": 0, "atoms": [{"atom": "Hf268", "bonds_angstrom": {"O221": 1.884, "O215": 2.033, "O247": 2.334, "O136": 2.435, "O254": 2.605, "Si167": 2.747}, "iao_charge": 1.47}, {"atom": "Si167", "bonds_angstrom": {"O259": 1.621, "O199": 1.637, "O201": 1.657, "Hf268": 2.747}, "bond_angles_degrees": [91.6, 101.9, 106.8, 110.6, 118.3, 126.3], "iao_charge": 1.29, "iao_charge_in_the_clean_stack": 1.84}, {"atom": "O221", "bonds_angstrom": {"Si165": 1.639, "Hf268": 1.884}, "bond_angles_degrees": [148.6], "iao_charge": -0.74, "iao_charge_in_the_clean_stack": -0.92}], "new_bonds_angstrom": {"O136–Hf268": 2.43, "Si161–O249": 1.82, "Si167–Hf268": 2.75, "O215–Hf268": 2.03, "O221–Hf268": 1.88, "O247–Hf268": 2.33, "O254–Hf268": 2.6}, "broken_bonds_angstrom": {"Si167–O221": 2.71}, "largest_move_of_a_host_atom_angstrom": {"within 5 Å": 0.91, "beyond": 0.62}, "localised_orbitals": [{"eV": 0.25, "spin": "both", "filling": 1.0, "share_on_the_near_atoms": 0.86, "largest_shares": {"Si167": 0.35, "Hf268": 0.29, "O201": 0.09, "O259": 0.08}}, {"eV": 3.97, "spin": "both", "filling": 0.0, "share_on_the_near_atoms": 0.95, "largest_shares": {"Hf268": 0.66}}, {"eV": 4.45, "spin": "both", "filling": 0.0, "share_on_the_near_atoms": 0.94, "largest_shares": {"Hf268": 0.62}}, {"eV": 4.92, "spin": "both", "filling": 0.0, "share_on_the_near_atoms": 0.93, "largest_shares": {"Hf268": 0.58}}], "included_correction_for_periodic_images_eV": 0.54, "near_atoms_angstrom": {"Si158": [0.24, 0.21, -0.34], "O220": [0.11, -0.24, 1.18], "O228": [-1.09, 0.91, -0.85], "O254": [0.84, -0.92, -1.36], "O247": [1.57, 1.28, -0.53], "Si177": [0.19, 0.67, 2.55], "O195": [1.21, 1.88, 2.02], "Si175": [0.35, -2.41, -1.97], "Si174": [1.77, 2.53, 0.66], "Si170": [-1.81, 2.08, -1.76], "O250": [-0.32, -3.27, -0.82], "O200": [-1.26, 1.21, 2.97], "Hf268": [2.71, 0.53, -2.43], "O196": [-0.7, -2.09, -3.13], "O213": [-0.82, 3.33, -1.73], "O144": [0.73, -0.19, 3.79], "O190": [0.87, 3.79, 0.19], "O221": [3.06, -1.22, -3.01], "O215": [1.81, 0.82, -4.23], "O136": [2.45, 2.85, -3.12], "Si165": [3.2, -2.82, -2.64], "O201": [5.54, -0.74, -1.47], "O259": [-4.92, 1.28, -2.82], "Si167": [5.39, 0.14, -2.87], "O199": [-5.62, -0.74, -4.16]}}, "change of HSE06's formation energy in a cell of twice the area, eV": 0.25, "higher_forms_without_the_electronic_search": {"HSE06": [{"eV_higher": 0.04, "net_spin_moment_mu_B": 0, "new_bonds_angstrom": {"O136–Hf268": 2.21, "Si158–Si175": 2.35, "Si161–O249": 1.81, "O215–Hf268": 2.18, "O221–Hf268": 2.24, "O247–Hf268": 1.9, "O254–Hf268": 1.87}, "broken_bonds_angstrom": {"Si158–O247": 3.52, "Si175–O254": 2.76}}], "r²SCAN": [{"eV_higher": 0.64, "net_spin_moment_mu_B": 0, "new_bonds_angstrom": {"O136–Hf268": 2.48, "Si161–O249": 1.84, "O215–Hf268": 2.09, "O221–Hf268": 2.22, "O247–Hf268": 1.89, "O254–Hf268": 1.9}, "broken_bonds_angstrom": {"Si158–O247": 4.12, "Si158–O254": 3.24}}, {"eV_higher": 0.75, "net_spin_moment_mu_B": 0, "new_bonds_angstrom": {"O136–Hf268": 2.29, "Si161–O249": 1.83, "O215–Hf268": 2.19, "O221–Hf268": 2.51, "O247–Hf268": 1.89, "O254–Hf268": 2.24}, "broken_bonds_angstrom": {"Si158–O247": 2.82}}, {"eV_higher": 0.84, "net_spin_moment_mu_B": 2, "new_bonds_angstrom": {"O136–Hf268": 2.34, "Si161–O249": 1.81, "O215–Hf268": 2.18, "O221–Hf268": 2.4, "O247–Hf268": 2.22, "O254–Hf268": 2.33}}, {"eV_higher": 1.17, "net_spin_moment_mu_B": 0, "new_bonds_angstrom": {"O132–Hf268": 2.39, "O220–Hf268": 2.13, "O222–Hf268": 2.39, "O247–Hf268": 1.9, "O254–Hf268": 1.88}, "broken_bonds_angstrom": {"Si158–O247": 3.87, "Si158–O254": 2.86}}, {"eV_higher": 1.94, "net_spin_moment_mu_B": 0, "new_bonds_angstrom": {"O132–Hf268": 2.11, "O220–Hf268": 2.25, "O222–Hf268": 2.24, "O254–Hf268": 2.25}}, {"eV_higher": 3.17, "net_spin_moment_mu_B": 0, "new_bonds_angstrom": {"O222–Hf268": 2.16, "O247–Hf268": 2.15, "O263–Hf268": 2.27}}]}}, {"charge": "+1", "formation_energy_eV": {"HSE06": -1.19, "HISS": -1.93, "r²SCAN": -0.52}, "in_HSE06": {"net_spin_moment_mu_B": 1, "atoms": [{"atom": "Hf268", "bonds_angstrom": {"O221": 1.911, "O215": 2.177, "O247": 2.525, "O136": 2.558, "Si167": 2.635}, "iao_charge": 1.08}, {"atom": "Si167", "bonds_angstrom": {"O259": 1.636, "O199": 1.646, "O201": 1.682, "Hf268": 2.635}, "bond_angles_degrees": [94.3, 101.9, 104.0, 108.2, 118.3, 127.7], "iao_charge": 1.21, "iao_charge_in_the_clean_stack": 1.84}, {"atom": "O221", "bonds_angstrom": {"Si165": 1.611, "Hf268": 1.911}, "bond_angles_degrees": [141.9], "iao_charge": -0.77, "iao_charge_in_the_clean_stack": -0.92}], "new_bonds_angstrom": {"O136–Hf268": 2.56, "Si161–O249": 1.88, "Si167–Hf268": 2.63, "O215–Hf268": 2.18, "O221–Hf268": 1.91, "O247–Hf268": 2.52}, "broken_bonds_angstrom": {"Si167–O221": 2.7}, "largest_move_of_a_host_atom_angstrom": {"within 5 Å": 1.06, "beyond": 0.77}, "hirshfeld_spins": {"Hf268": 0.78}, "hyperfine_couplings_MHz": [{"atom": "Hf268", "isotope": "Hf-177", "isotropic": 132.8, "principal_values": [109.7, 139.1, 149.5]}, {"atom": "Si167", "isotope": "Si-29", "isotropic": 76.6, "principal_values": [72.6, 75.6, 81.5]}, {"atom": "O136", "isotope": "O-17", "isotropic": -13.3, "principal_values": [-16.6, -11.9, -11.4]}, {"atom": "O215", "isotope": "O-17", "isotropic": -3.3, "principal_values": [-12.0, 0.7, 1.3]}], "localised_orbitals": [{"eV": 1.34, "spin": "up", "filling": 1.0, "share_on_the_near_atoms": 0.88, "largest_shares": {"Si167": 0.38, "Hf268": 0.26, "O201": 0.09, "O259": 0.08}}, {"eV": 1.5, "spin": "down", "filling": 1.0, "share_on_the_near_atoms": 0.87, "largest_shares": {"Si167": 0.41, "Hf268": 0.24, "O201": 0.09, "O259": 0.08}}, {"eV": 3.64, "spin": "up", "filling": 1.0, "share_on_the_near_atoms": 0.97, "largest_shares": {"Hf268": 0.69}}, {"eV": 5.66, "spin": "up", "filling": 0.0, "share_on_the_near_atoms": 0.92, "largest_shares": {"Hf268": 0.54}}, {"eV": 5.9, "spin": "down", "filling": 0.0, "share_on_the_near_atoms": 0.88, "largest_shares": {"Hf268": 0.5}}], "included_correction_for_periodic_images_eV": 0.13, "near_atoms_angstrom": {"Si158": [0.22, 0.23, -0.35], "O220": [0.07, -0.2, 1.19], "O228": [-1.15, 0.9, -0.85], "O254": [0.75, -0.95, -1.32], "O247": [1.48, 1.34, -0.49], "Si177": [0.18, 0.7, 2.55], "O195": [1.2, 1.92, 2.07], "Si175": [0.38, -2.42, -1.97], "Si174": [1.73, 2.55, 0.66], "Si170": [-1.78, 2.09, -1.77], "O250": [-0.29, -3.35, -0.86], "O200": [-1.26, 1.23, 3.02], "O213": [-0.74, 3.31, -1.74], "Hf268": [2.91, 0.54, -2.41], "O144": [0.72, -0.18, 3.79], "O196": [-0.65, -2.15, -3.16], "O190": [0.85, 3.84, 0.25], "O221": [3.17, -1.22, -3.12], "O215": [1.71, 0.85, -4.2], "O136": [2.4, 2.94, -3.1], "Si165": [3.25, -2.77, -2.67], "O259": [-4.78, 1.26, -2.78], "O201": [5.71, -0.8, -1.5], "Si167": [5.48, 0.15, -2.86], "O199": [-5.55, -0.72, -4.19]}}, "change of HSE06's formation energy in a cell of twice the area, eV": 0.18, "higher_forms_without_the_electronic_search": {"HSE06": [{"eV_higher": 0.16, "net_spin_moment_mu_B": 1, "new_bonds_angstrom": {"O136–Hf268": 2.58, "Si161–O249": 1.87, "O215–Hf268": 2.21, "O221–Hf268": 2.57, "O247–Hf268": 1.89, "O254–Hf268": 1.93}, "broken_bonds_angstrom": {"Si158–O247": 3.85, "Si158–O254": 2.95}}, {"eV_higher": 0.2, "net_spin_moment_mu_B": 1, "new_bonds_angstrom": {"O136–Hf268": 2.35, "Si158–Si175": 2.35, "Si161–O249": 1.86, "O215–Hf268": 2.27, "O221–Hf268": 2.5, "O247–Hf268": 1.91, "O254–Hf268": 1.89}, "broken_bonds_angstrom": {"Si158–O247": 3.58, "Si175–O254": 2.63}}], "r²SCAN": [{"eV_higher": 0.35, "net_spin_moment_mu_B": 1, "new_bonds_angstrom": {"O136–Hf268": 2.54, "Si158–Hf268": 2.54, "Si161–O249": 1.9, "O215–Hf268": 2.28, "O247–Hf268": 1.9, "O254–Hf268": 2.25}, "broken_bonds_angstrom": {"Si158–O247": 3.02}}, {"eV_higher": 0.57, "net_spin_moment_mu_B": 1, "new_bonds_angstrom": {"O136–Hf268": 2.18, "Si158–Si175": 2.34, "Si161–O249": 1.81, "O215–Hf268": 2.19, "O221–Hf268": 2.5, "O247–Hf268": 1.93, "O254–Hf268": 1.94, "O259–Hf268": 2.01}, "broken_bonds_angstrom": {"Si153–O259": 2.75, "Si158–O247": 3.48, "Si175–O254": 2.65}}, {"eV_higher": 0.74, "net_spin_moment_mu_B": 1, "new_bonds_angstrom": {"O132–Hf268": 2.49, "O220–Hf268": 2.19, "O222–Hf268": 2.48, "O247–Hf268": 1.91, "O254–Hf268": 2.11}, "broken_bonds_angstrom": {"Si158–O247": 3.8}}, {"eV_higher": 0.94, "net_spin_moment_mu_B": 1, "new_bonds_angstrom": {"O220–Hf268": 2.11, "O247–Hf268": 1.9, "O254–Hf268": 1.89}, "broken_bonds_angstrom": {"Si158–O247": 3.41, "Si158–O254": 3.3}}, {"eV_higher": 1.27, "net_spin_moment_mu_B": 1, "new_bonds_angstrom": {"Si177–Hf268": 3.01, "O220–Hf268": 2.02, "O228–Hf268": 2.07, "O247–Hf268": 1.94, "O254–Hf268": 1.89}, "broken_bonds_angstrom": {"Si158–O247": 4.43, "Si158–O254": 4.19, "Si177–O220": 2.96}}, {"eV_higher": 1.57, "net_spin_moment_mu_B": 1, "new_bonds_angstrom": {"Si176–Hf268": 2.7, "O222–Hf268": 1.89, "O263–Hf268": 2.64, "O264–Hf268": 2.55}, "broken_bonds_angstrom": {"Si176–O222": 2.59}}, {"eV_higher": 1.62, "net_spin_moment_mu_B": 1, "new_bonds_angstrom": {"O136–Hf268": 2.81, "O215–Hf268": 2.21, "O221–Hf268": 2.62, "O247–Hf268": 2.17, "O254–Hf268": 2.37}}, {"eV_higher": 2.01, "net_spin_moment_mu_B": 1, "new_bonds_angstrom": {"O222–Hf268": 2.22, "O247–Hf268": 2.38, "O254–Hf268": 2.35}}]}}, {"charge": "0", "formation_energy_eV": {"HSE06": 2.63, "HISS": 2.87, "r²SCAN": 2.52}, "in_HSE06": {"net_spin_moment_mu_B": 0, "atoms": [{"atom": "Hf268", "bonds_angstrom": {"O254": 1.929, "O247": 1.969, "O220": 2.042, "O228": 2.132, "Si177": 2.709}, "iao_charge": 1.43}, {"atom": "Si158", "bonds_angstrom": {"O220": 1.599, "O228": 1.839}, "bond_angles_degrees": [88.6], "iao_charge": 0.91, "iao_charge_in_the_clean_stack": 1.85}, {"atom": "O247", "bonds_angstrom": {"Si174": 1.617, "Hf268": 1.969}, "bond_angles_degrees": [130.4], "iao_charge": -0.86, "iao_charge_in_the_clean_stack": -0.94}, {"atom": "O254", "bonds_angstrom": {"Si175": 1.601, "Hf268": 1.929}, "bond_angles_degrees": [135.2], "iao_charge": -0.83, "iao_charge_in_the_clean_stack": -0.92}, {"atom": "Si177", "bonds_angstrom": {"O144": 1.642, "O200": 1.657, "O195": 1.695, "Hf268": 2.709}, "bond_angles_degrees": [100.0, 100.0, 106.7, 108.9, 113.4, 126.7], "iao_charge": 1.18, "iao_charge_in_the_clean_stack": 1.85}, {"atom": "O220", "bonds_angstrom": {"Si158": 1.599, "Hf268": 2.042}, "bond_angles_degrees": [105.6], "iao_charge": -0.83, "iao_charge_in_the_clean_stack": -0.92}], "new_bonds_angstrom": {"Si177–Hf268": 2.71, "O220–Hf268": 2.04, "O228–Hf268": 2.13, "O247–Hf268": 1.97, "O254–Hf268": 1.93}, "broken_bonds_angstrom": {"Si158–O247": 4.43, "Si158–O254": 4.27, "Si177–O220": 3.14}, "largest_move_of_a_host_atom_angstrom": {"within 5 Å": 3.06, "beyond": 0.24}, "localised_orbitals": [{"eV": 0.83, "spin": "both", "filling": 1.0, "share_on_the_near_atoms": 0.89, "largest_shares": {"Si158": 0.61, "O220": 0.13}}, {"eV": 1.81, "spin": "both", "filling": 1.0, "share_on_the_near_atoms": 0.96, "largest_shares": {"Si177": 0.41, "Hf268": 0.21, "O195": 0.1}}], "included_correction_for_periodic_images_eV": 0.0, "near_atoms_angstrom": {"Hf268": [0.0, 0.0, 0.0], "O254": [1.0, -1.3, -1.01], "O247": [1.14, 1.59, -0.17], "O220": [-1.61, -1.01, 0.75], "O228": [-1.8, 0.84, -0.77], "Si177": [0.21, 0.78, 2.59], "Si158": [-2.89, -0.17, 0.31], "Si174": [1.5, 2.75, 0.9], "Si175": [0.63, -2.46, -2.05], "O195": [1.08, 2.22, 2.39], "Si170": [-2.23, 2.08, -1.77], "O200": [-1.29, 1.19, 3.15], "O196": [-0.53, -2.02, -3.09], "O213": [-1.21, 3.25, -1.41], "O250": [0.02, -3.7, -1.2], "O144": [0.74, -0.13, 3.84], "O190": [0.59, 4.04, 0.42]}}, "change of HSE06's formation energy in a cell of twice the area, eV": -0.02, "higher_forms_without_the_electronic_search": {"r²SCAN": [{"eV_higher": 0.25, "net_spin_moment_mu_B": 0, "new_bonds_angstrom": {"Si158–Si177": 2.59, "Si177–Hf268": 3.01, "O220–Hf268": 2.05, "O228–Hf268": 1.93, "O247–Hf268": 1.98, "O254–Hf268": 1.93}, "broken_bonds_angstrom": {"Si158–O228": 3.59, "Si158–O247": 4.38, "Si158–O254": 4.26, "Si177–O220": 3.36}}, {"eV_higher": 0.33, "net_spin_moment_mu_B": 0, "new_bonds_angstrom": {"O136–Hf268": 2.32, "Si158–Si175": 2.35, "Si161–O249": 1.85, "Si167–Hf268": 2.83, "O215–Hf268": 2.18, "O221–Hf268": 2.0, "O247–Hf268": 1.99, "O254–Hf268": 1.98}, "broken_bonds_angstrom": {"Hf47–O105": 2.95, "Si158–O247": 3.51, "Si167–O221": 2.6, "Si175–O254": 2.77}}, {"eV_higher": 0.59, "net_spin_moment_mu_B": 0, "new_bonds_angstrom": {"O220–Hf268": 1.92, "O228–Hf268": 2.13, "O247–Hf268": 2.0, "O254–Hf268": 1.93}, "broken_bonds_angstrom": {"Si158–O220": 3.39, "Si158–O247": 4.33, "Si158–O254": 3.76}}, {"eV_higher": 0.74, "net_spin_moment_mu_B": 0, "new_bonds_angstrom": {"Si158–O200": 1.81, "O195–Hf268": 2.33, "O220–Hf268": 2.0, "O228–Hf268": 1.94, "O247–Hf268": 2.02, "O254–Hf268": 1.92}, "broken_bonds_angstrom": {"Si158–O228": 3.65, "Si158–O247": 5.05, "Si158–O254": 4.66, "Si177–O220": 3.15}}, {"eV_higher": 1.11, "net_spin_moment_mu_B": 0, "new_bonds_angstrom": {"O220–Hf268": 2.04, "O247–Hf268": 1.93, "O254–Hf268": 1.91}, "broken_bonds_angstrom": {"Si158–O247": 3.61, "Si158–O254": 3.41}}, {"eV_higher": 2.63, "net_spin_moment_mu_B": 0, "new_bonds_angstrom": {"Si176–Hf268": 2.69, "O222–Hf268": 1.93, "O263–Hf268": 2.72, "O264–Hf268": 2.67}, "broken_bonds_angstrom": {"Si176–O222": 2.58}}]}}, {"charge": "−1", "formation_energy_eV": {"HSE06": 8.24, "HISS": 9.15, "r²SCAN": 7.18}, "in_HSE06": {"net_spin_moment_mu_B": 1, "atoms": [{"atom": "Hf268", "bonds_angstrom": {"O228": 1.943, "O254": 1.957, "O220": 1.974, "O247": 2.005, "Si177": 3.122}, "iao_charge": 1.5}, {"atom": "Si158", "bonds_angstrom": {"O220": 1.652, "Si177": 2.433}, "bond_angles_degrees": [106.1], "iao_charge": 0.16, "iao_charge_in_the_clean_stack": 1.85}, {"atom": "O228", "bonds_angstrom": {"Si170": 1.589, "Hf268": 1.943}, "bond_angles_degrees": [138.3], "iao_charge": -0.85, "iao_charge_in_the_clean_stack": -0.93}, {"atom": "O247", "bonds_angstrom": {"Si174": 1.596, "Hf268": 2.005}, "bond_angles_degrees": [134.3], "iao_charge": -0.9, "iao_charge_in_the_clean_stack": -0.94}, {"atom": "O254", "bonds_angstrom": {"Si175": 1.586, "Hf268": 1.957}, "bond_angles_degrees": [130.3], "iao_charge": -0.86, "iao_charge_in_the_clean_stack": -0.92}, {"atom": "Si177", "bonds_angstrom": {"O200": 1.641, "O144": 1.666, "O195": 1.681, "Si158": 2.433, "Hf268": 3.122}, "iao_charge": 1.19, "iao_charge_in_the_clean_stack": 1.85}, {"atom": "O220", "bonds_angstrom": {"Si158": 1.652, "Hf268": 1.974}, "bond_angles_degrees": [98.9], "iao_charge": -0.82, "iao_charge_in_the_clean_stack": -0.92}], "new_bonds_angstrom": {"Si158–Si177": 2.43, "Si177–Hf268": 3.12, "O220–Hf268": 1.97, "O228–Hf268": 1.94, "O247–Hf268": 2.0, "O254–Hf268": 1.96}, "broken_bonds_angstrom": {"Si158–O228": 3.51, "Si158–O247": 4.15, "Si158–O254": 4.29, "Si177–O220": 3.3}, "largest_move_of_a_host_atom_angstrom": {"within 5 Å": 2.89, "beyond": 0.27}, "hirshfeld_spins": {"Si158": 0.52, "Hf268": 0.12, "O220": 0.11, "Si177": 0.11}, "hyperfine_couplings_MHz": [{"atom": "Si158", "isotope": "Si-29", "isotropic": -1.5, "principal_values": [-128.4, 57.4, 66.5]}, {"atom": "Si177", "isotope": "Si-29", "isotropic": -39.7, "principal_values": [-51.4, -35.8, -31.9]}, {"atom": "O220", "isotope": "O-17", "isotropic": -12.3, "principal_values": [-48.6, 5.6, 6.0]}, {"atom": "O144", "isotope": "O-17", "isotropic": -38.6, "principal_values": [-46.4, -34.8, -34.6]}], "localised_orbitals": [{"eV": 1.19, "spin": "down", "filling": 1.0, "share_on_the_near_atoms": 0.92, "largest_shares": {"O220": 0.3, "Si158": 0.27, "O200": 0.13, "Si177": 0.12}}, {"eV": 3.11, "spin": "up", "filling": 1.0, "share_on_the_near_atoms": 0.9, "largest_shares": {"Si158": 0.39, "Si177": 0.23, "O220": 0.09, "Hf268": 0.07}}, {"eV": 3.34, "spin": "down", "filling": 1.0, "share_on_the_near_atoms": 0.89, "largest_shares": {"Si158": 0.42, "Si177": 0.2, "O220": 0.09, "Hf268": 0.07}}, {"eV": 4.93, "spin": "up", "filling": 1.0, "share_on_the_near_atoms": 0.92, "largest_shares": {"Si158": 0.52, "O220": 0.11, "Si177": 0.09}}], "included_correction_for_periodic_images_eV": 0.07, "near_atoms_angstrom": {"Hf268": [-0.08, 0.0, -0.35], "O220": [-1.09, -1.44, 0.55], "O247": [1.27, 1.48, -0.22], "O254": [1.05, -1.2, -1.42], "O228": [-1.51, 0.62, -1.5], "Si158": [-1.73, -0.57, 1.8], "Si177": [0.09, 0.8, 2.67], "Si174": [1.56, 2.63, 0.85], "O195": [1.13, 2.07, 2.32], "Si175": [0.66, -2.49, -2.25], "Si170": [-2.17, 2.0, -1.92], "O213": [-1.25, 3.2, -1.36], "O250": [0.03, -3.65, -1.29], "O144": [0.8, -0.15, 3.84], "O190": [0.63, 3.93, 0.39], "O196": [-0.46, -2.18, -3.38], "O200": [-1.05, 1.52, 3.6]}}, "change of HSE06's formation energy in a cell of twice the area, eV": 0.06, "higher_forms_without_the_electronic_search": {"HSE06": [{"eV_higher": 0.08, "net_spin_moment_mu_B": 1, "new_bonds_angstrom": {"Si158–Si170": 2.44, "Si170–Hf268": 3.16, "Si177–O228": 1.59, "O220–Hf268": 2.0, "O228–Hf268": 1.94, "O247–Hf268": 2.02, "O254–Hf268": 1.95}, "broken_bonds_angstrom": {"Si158–O228": 3.49, "Si158–O247": 4.3, "Si158–O254": 4.19, "Si170–O228": 4.51, "Si177–O220": 4.38}}], "r²SCAN": [{"eV_higher": 0.05, "net_spin_moment_mu_B": 1, "new_bonds_angstrom": {"Si158–Si170": 2.44, "Si170–Hf268": 3.15, "Si177–O228": 1.59, "O220–Hf268": 2.01, "O228–Hf268": 1.94, "O247–Hf268": 2.02, "O254–Hf268": 1.96}, "broken_bonds_angstrom": {"Si158–O228": 3.48, "Si158–O247": 4.31, "Si158–O254": 4.19, "Si170–O228": 4.5, "Si177–O220": 4.41}}, {"eV_higher": 0.11, "net_spin_moment_mu_B": 1, "new_bonds_angstrom": {"Si177–Hf268": 2.72, "O220–Hf268": 2.01, "O228–Hf268": 2.09, "O247–Hf268": 2.0, "O254–Hf268": 1.95}, "broken_bonds_angstrom": {"Si158–O247": 4.48, "Si158–O254": 4.31, "Si177–O220": 3.17}}, {"eV_higher": 0.27, "net_spin_moment_mu_B": 1, "new_bonds_angstrom": {"O220–Hf268": 2.14, "O228–Hf268": 1.98, "O247–Hf268": 2.02, "O254–Hf268": 1.96}, "broken_bonds_angstrom": {"Si158–O228": 3.71, "Si158–O247": 3.88, "Si158–O254": 3.49}}]}}, {"charge": "−2", "formation_energy_eV": {"HSE06": 14.56, "HISS": 16.35}, "in_HSE06": {"net_spin_moment_mu_B": 0, "atoms": [{"atom": "Hf268", "bonds_angstrom": {"O220": 1.949, "O228": 1.961, "O254": 2.012, "O247": 2.032}, "bond_angles_degrees": [92.1, 92.5, 101.9, 106.8, 110.6, 144.3], "iao_charge": 1.42}, {"atom": "Si158", "bonds_angstrom": {"O220": 1.717, "Si177": 2.321}, "bond_angles_degrees": [105.7], "iao_charge": -0.18, "iao_charge_in_the_clean_stack": 1.85}, {"atom": "O228", "bonds_angstrom": {"Si170": 1.585, "Hf268": 1.961}, "bond_angles_degrees": [127.8], "iao_charge": -0.86, "iao_charge_in_the_clean_stack": -0.93}, {"atom": "O247", "bonds_angstrom": {"Si174": 1.59, "Hf268": 2.032}, "bond_angles_degrees": [130.4], "iao_charge": -0.92, "iao_charge_in_the_clean_stack": -0.94}, {"atom": "O254", "bonds_angstrom": {"Si175": 1.572, "Hf268": 2.012}, "bond_angles_degrees": [126.9], "iao_charge": -0.89, "iao_charge_in_the_clean_stack": -0.92}, {"atom": "Si177", "bonds_angstrom": {"O200": 1.664, "O144": 1.688, "O195": 1.709, "Si158": 2.321}, "bond_angles_degrees": [93.0, 96.6, 98.5, 104.0, 117.8, 134.9], "iao_charge": 1.16, "iao_charge_in_the_clean_stack": 1.85}, {"atom": "O220", "bonds_angstrom": {"Si158": 1.717, "Hf268": 1.949}, "bond_angles_degrees": [91.6], "iao_charge": -0.82, "iao_charge_in_the_clean_stack": -0.92}], "new_bonds_angstrom": {"Si158–Si177": 2.32, "O220–Hf268": 1.95, "O228–Hf268": 1.96, "O247–Hf268": 2.03, "O254–Hf268": 2.01}, "broken_bonds_angstrom": {"Si158–O228": 3.51, "Si158–O247": 4.0, "Si158–O254": 4.23, "Si177–O220": 3.24}, "largest_move_of_a_host_atom_angstrom": {"within 5 Å": 2.73, "beyond": 0.29}, "hirshfeld_spins": {"Si158": 0.1, "Hf268": 0.04, "Si177": 0.02, "O220": 0.02}, "localised_orbitals": [{"eV": 4.36, "spin": "up", "filling": 1.0, "share_on_the_near_atoms": 0.87, "largest_shares": {"Si158": 0.45, "Si177": 0.18, "O220": 0.11}}, {"eV": 4.4, "spin": "down", "filling": 1.0, "share_on_the_near_atoms": 0.87, "largest_shares": {"Si158": 0.45, "Si177": 0.18, "O220": 0.11}}, {"eV": 5.76, "spin": "up", "filling": 1.0, "share_on_the_near_atoms": 0.88, "largest_shares": {"Si158": 0.46, "Hf268": 0.13, "Si177": 0.1, "O220": 0.1}}, {"eV": 6.15, "spin": "down", "filling": 0.81, "share_on_the_near_atoms": 0.87, "largest_shares": {"Si158": 0.45, "Hf268": 0.13, "Si177": 0.11, "O220": 0.09}}], "included_correction_for_periodic_images_eV": 0.28, "near_atoms_angstrom": {"Hf268": [-0.2, 0.04, -0.47], "O220": [-1.11, -1.4, 0.49], "O247": [1.24, 1.46, -0.32], "O254": [1.05, -1.24, -1.38], "Si158": [-1.79, -0.3, 1.61], "O228": [-1.56, 0.55, -1.79], "Si177": [0.02, 0.7, 2.68], "Si174": [1.5, 2.54, 0.82], "O195": [1.12, 1.94, 2.27], "Si175": [0.66, -2.51, -2.22], "Si170": [-2.22, 1.98, -1.99], "O213": [-1.26, 3.14, -1.39], "O250": [0.04, -3.71, -1.32], "O190": [0.59, 3.88, 0.39], "O144": [0.82, -0.19, 3.86], "O196": [-0.46, -2.18, -3.36], "O200": [-0.96, 1.56, 3.71]}}, "change of HSE06's formation energy in a cell of twice the area, eV": 0.33}], "to_add_to_HSE06's_formation_energies_eV": {"with Hf from monoclinic HfO₂ that is in equilibrium with the element O": 10.91}, "charges_tried_and_not_held": {"r²SCAN": {"−2": "an electron lay in the stack's own empty states, wholly or in part", "−3": "an electron lay in the stack's own empty states, wholly or in part", "−4": "an electron lay in the stack's own empty states, wholly or in part"}}, "agreement_of_the_functionals": {"formation_energies_of_one_sign": "7 of 7"}, "run_times": ["r²SCAN relaxation in our DFT code (267 atoms): 128 s on 16 vCPUs (AMD EPYC).", "search of the defect's forms with the learned potential PET-MAD, 2 runs (268 atoms): 736 to 903 s each on 16 vCPUs (AMD EPYC).", "r²SCAN single point with a search for lower states in our DFT code (267 atoms): 174 s on 32 vCPUs (AMD EPYC).", "r²SCAN rough single points on the proposed forms in our DFT code, 4 runs (268 atoms): 374 to 446 s each on 16 vCPUs (AMD EPYC 9755).", "r²SCAN relaxation in our DFT code, 65 runs (267 to 268 atoms): 14 to 65 s each on one H100.", "relaxations with a learned potential, and not DFT, 11 runs (268 atoms): 7 to 24 s each on one shared H100.", "r²SCAN single point with a search for lower states in our DFT code, 7 runs (268 atoms): 19 to 35 s each on one H100.", "HSE06 relaxation in our DFT code (267 atoms): 445 s on 32 vCPUs (AMD EPYC).", "HSE06 single point with a search for lower states in our DFT code (267 atoms): 61 s on one H200.", "HSE06 relaxation in our DFT code, 20 runs (268 to 535 atoms): 22 to 269 s each on one H100.", "HSE06 single point with a search for lower states in our DFT code, 17 runs (268 atoms): 65 to 312 s each on one H100.", "HISS single point with a search for lower states in our DFT code, 7 runs (268 atoms): 87 to 324 s each on one H100.", "HISS single point with a search for lower states in our DFT code (267 atoms): 89 s on one H200.", "TASK single point with a search for lower states in our DFT code, 7 runs (268 atoms): 20 to 83 s each on one H100.", "TASK single point with a search for lower states in our DFT code (267 atoms): 20 s on one H200."]}